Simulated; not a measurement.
{"formula": "PaPo2", "space_group": "Immm", "property": "relaxed structure and formation energy", "method": {"name": "r²SCAN+rVV10", "program": "dft", "known_error": "On compounds of Pa to Cm in our tests, with or without rVV10, it missed over 50 measured formation enthalpies by 0.07 to 0.08 eV per atom and 147 volumes by 2.2% on average."}, "notes": ["A learned potential took the relaxation's first steps, and DFT finished it. No distortion of lower symmetry was looked for, except any that an order of spins or orbitals brings, so the crystal may be unstable against one.", "The values with spin–orbit coupling rest on a further run, with no atom moved and the spins started along c. All the others leave it out. With Pa to Cm we haven't tested the coupling's effect on the formation energy against measurement, and it can differ much between functionals and between programs.", "The hull is built from a list of measured and predicted phases of these elements, in the same method. Most of those were relaxed by a learned potential and then loosely by DFT, which in a few left the potential's cell as it was.", "In our tests the cohesive energies of Th to Cm missed by up to 1 eV per atom.", "Without spin–orbit coupling, which lowers free atoms of Tl, Pb, Bi and Po, the cohesive energy is too high.", "The density takes Po's mass number as 209.", "The states at the Fermi level are averaged over about 0.1 eV.", "A label such as Po1 counts that element's sites, in the structure's order.", "Nearly all the compounds of Po from which the hull is built are copies of like elements' compounds, so a missing competing phase is likelier than usual.", "Few compounds of Pa have been made, so a missing competing phase is likelier than usual.", "A partly filled 5f shell has several states in r²SCAN, and a calculation can end in one that is up to 0.1 eV per atom above the lowest, with another gap and another ranking of the magnetic orders. In our tests, r²SCAN's volumes for metals with moments on uranium, plutonium or americium ran from 6% too small to 15% too large.", "DFT can miss strong correlation in the 5f bands of protactinium, so the real states at the Fermi level may be quite different.", "r²SCAN+rVV10 can give a metal moments that are too large, or that the real one lacks, and can choose the wrong order."], "caution": "Some of these results are doubtful; see the notes after them.", "values": {"formation_energy_eV_per_atom": -0.693, "energy_above_hull_meV_per_atom": 0, "cohesive_energy_eV_per_atom": 4.61, "band_gap_eV": 0.0, "states_at_fermi_level_per_eV_per_atom": 0.51, "unenhanced_sommerfeld_coefficient_mJ_per_K2_per_mol_of_atoms": 1.2, "density_g_per_cm3": 10.77, "volume_Å3_per_atom": 33.36, "magnetic_order": "antiferromagnetic", "kind_of_order_is_decided_in_this_method": false, "net_moment_μB_per_formula_unit": 0.0, "formation_energy_with_spin_orbit_eV_per_atom": -0.598, "band_gap_with_spin_orbit_eV": 0.0, "states_at_fermi_level_with_spin_orbit_per_eV_per_atom": 0.72, "dimensions_of_bonding": 3, "is_polar": false, "nearest_neighbours_Å": {"Pa–Po": 3.2, "Po–Po": 3.22}, "neighbours": {"Pa": "8 Po (2 at 3.20, 4 at 3.29 and 2 at 3.41 Å) and 1 Pa at 3.81 Å", "Po1": "2 Po at 3.22 and 3.28 Å and 4 Pa at 3.29 Å", "Po2": "4 Pa (2 at 3.20 and 2 at 3.41 Å)"}, "lowest_mixture_of_other_formulas": [{"formula": "Pa7Po12", "space_group": "P-6", "share_of_atoms": 0.576, "formation_energy_eV_per_atom": -0.65, "structure_is_by_analogy": true}, {"formula": "Pa2Po5", "space_group": "C2/m", "share_of_atoms": 0.424, "formation_energy_eV_per_atom": -0.632, "structure_is_by_analogy": true}], "energy_above_that_mixture_meV_per_atom": -50}, "structure": {"cell": {"a": 4.253, "b": 6.506, "c": 14.47}, "sites": [["Pa", "4i", 0, 0, 0.3683], ["Po", "4g", 0, 0.2476, 0], ["Po", "4j", 0.5, 0, 0.2028]], "relaxed_in": "r²SCAN+rVV10", "before_relaxation": {"source": "a guess, made by putting other elements into another crystal's structure, with its cell estimated from like compounds, by learned potentials and a fit to DFT's volumes", "space_group": "Immm", "cell": {"a": 4.277, "b": 6.611, "c": 14.554}, "sites": [["Pa", "4i", 0, 0, 0.3673], ["Po", "4g", 0, 0.2499, 0], ["Po", "4j", 0.5, 0, 0.2056]]}}, "notes_on_the_results": {"notes": ["The formation energy is relative to tetragonal Pa and simple cubic Po.", "Rough estimates put some other structures of this formula higher. They rest partly on a stored DFT result in the DFT code's r²SCAN+D4, shifted by a fit to the scale of the DFT code's r²SCAN+rVV10, and partly on structures that a learned potential relaxed, and DFT didn't.", "The relaxed crystal is itself among the listed phases, one built by analogy with a form of UTe₂.", "The moments on protactinium are the spins alone, without the orbital moment, which opposes the spin and is usually as large or larger. The real moments on protactinium, and their order, may be quite different, and in many such metals they vanish.", "Polonium and protactinium have no stable isotopes, so this crystal is radioactive.", "The magnetic order is undecided, since the lowest states are too close to rank with confidence.", "Spin–orbit coupling's change in the states at the Fermi level is so large that it may come from a sharp peak in the density of states, and is then unreliable."]}, "run_times": {"relaxation_and_ground_state": ["The learned potential PET-MAD, first guess at the structure, which DFT may not use (6 atoms): 15 s on 4 vCPUs (AMD EPYC).", "r²SCAN+rVV10 single point, 7 runs (6 atoms): from 15 s (200 k-points, light settings) to 2.8 min (200 k-points, spin-polarised, light settings) on 4 vCPUs, summing to 10 min.", "r²SCAN+rVV10 single point, 12 runs (spin-polarised): from 37 s (12 atoms, 120 k-points, light settings) to 3.6 min (12 atoms, 240 k-points) on 16 vCPUs, summing to 14 min.", "r²SCAN+rVV10 relaxation, 6 runs (spin-polarised): from 2.6 min (6 atoms, 480 k-points, 6 steps) to 9.0 min (12 atoms, 120 k-points, 10 steps) on 16 vCPUs, summing to 24 min.", "r²SCAN+rVV10 single point with band energies (12 atoms, 240 k-points, bands at 205 k-points, spin-polarised): 5.0 min on 16 vCPUs (Intel Xeon).", "r²SCAN+rVV10 single point with density of states (12 atoms, 54 k-points, 432-point k-mesh for the density of states, spin-polarised): 87 s on 16 vCPUs (Intel Xeon).", "r²SCAN+rVV10+SOC single point with density of states (12 atoms, 54 k-points, 432-point k-mesh for the density of states): 23 min on 16 vCPUs (Intel Xeon).", "Together these used 19 vCPU-hours."]}}